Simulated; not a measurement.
{"formula": "CoBi2", "space_group": "C2/m", "property": "magnetic ground state among collinear orders", "method": {"name": "r²SCAN+rVV10", "program": "dft", "known_error": "On metals of V to Ni other than oxides and halides in our tests, it told rightly whether a magnet has a net moment or is an antiferromagnet in 82 of 96, made strong magnets' net moments 14% too large on average, and gave moments to 13 of 22 that have no magnetic order. Its competing phases and elements may have used any of our builds. Put on one zero, their energies agreed within 0.13 meV per atom in nine of ten, but about one magnetic run in fifty ended in another state."}, "notes": ["The moments are spins alone, and a site's is that within a sphere whose radius is about 0.4 of its atom's shortest bond.", "A label such as Bi1 counts that element's sites, in the structure's order.", "The values with spin–orbit coupling rest on a further run, with no atom moved and the spins started along c. All the others leave it out.", "r²SCAN puts the magnetic metals Cr, Fe and Co too low in energy beside many of their compounds, so one that has been made can seem unstable, most of all where that element is among its competing phases.", "Plain r²SCAN's moments in the antiferromagnetic metals that we tested were about right where the measured ones are large, but 1 to 2 μB too high where those are about 2 μB or less. Plain r²SCAN also gives moments, small or large, to many metals that have no magnetic order."], "caution": "Some of these results are doubtful; see the notes after them.", "values": {"magnetic_order": "antiferromagnetic", "kind_of_order_is_decided_in_this_method": true, "net_moment_μB_per_formula_unit": 0.0, "site_moments_μB": {"Co": [1.52, -1.52, 1.38, -1.38], "Bi1": [0.06, -0.06, 0.02, -0.02], "Bi2": [0.05, -0.05]}, "with_spin_orbit": {"sizes_of_spin_moments_μB": {"Co": {"from": 1.42, "to": 1.55}}}, "without_it_on_the_same_k_points": {"sizes_of_spin_moments_μB": {"Co": {"from": 1.36, "to": 1.52}}}, "list_of_orders": [{"order": "the ground state's order (spins opposed in none of the Co–Co pairs at 2.44 Å, half at 4.69 Å and all at 6.37 Å)", "energy_meV_per_magnetic_atom": 0.0}, {"order": "parallel spins", "energy_meV_per_magnetic_atom": 0}, {"order": "spins opposed in none of the Co–Co pairs at 2.44 Å, all at 4.69 Å and none at 6.37 Å", "energy_meV_per_magnetic_atom": 7.2}, {"order": "spins opposed in none of the Co–Co pairs at 2.44 Å, none at 4.69 Å and all at 6.37 Å", "energy_meV_per_magnetic_atom": 8.7}, {"order": "spins opposed in all of the Co–Co pairs at 2.44 Å, all at 4.69 Å and none at 6.37 Å", "energy_meV_per_magnetic_atom": 100}]}, "structure": {"cell": {"a": 13.019, "b": 4.03, "c": 5.506, "beta": 98.8}, "sites": [["Co", "4i", 0.2318, 0, 0.3706], ["Bi", "4i", 0.1609, 0, 0.8347], ["Bi", "4i", 0.4142, 0, 0.6877]], "relaxed_in": "r²SCAN+rVV10", "starting_structure": "a calculated one from the Alexandria database"}, "ground_state": {"method": "r²SCAN+rVV10", "program": "dft", "energy_above_hull_meV_per_atom": 207}, "notes_on_the_results": {"notes": ["By their coarse meshes of k-points, the list's energies can be several meV off.", "The crystal's strongest bonds, judged by their lengths, formed layers before its relaxation, and now form a three-dimensional network.", "Another structure of this formula, one built by analogy with a form of RhBi₂, in space group P2_1/c, lies 19 meV per atom below the crystal.", "Spins are parallel out to 4.03 Å, and opposed in half of the Co–Co pairs at 4.64 Å and in half at 5.51 Å.", "This is the lowest state found from 14 collinear starts. The list's distances and energies, per Co, are from rougher runs with fewer k-points, on the structure relaxed from parallel spins. With the two compared states relaxed and with the full k-points, this state lies 5.3 meV per Co below parallel spins. The list leaves out further states, from +12.2 up.", "In its magnetic order, a distortion shifts atoms by up to 0.03 Å, which is averaged out in the structure that is given."]}}